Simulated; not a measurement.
{"formula": "Nb3Co5B2", "space_group": "P4/mbm", "property": "orbital make-up of the electronic states", "method": {"name": "r²SCAN, with Löwdin's projections of the states", "program": "our DFT code", "known_error": "In our tests on 61 crystals, our DFT code and VASP agreed within 0.05 eV on a centre and 1 point on a share nine times in ten, but another choice of orbitals often changes a share by 10 to 60% of itself, and typically moves a centre by 0.1 eV, or by 0.3 for an early metal's d and 0.7 for a metal's p."}, "notes": ["Our DFT code projects the states on free atoms' orbitals, made orthogonal by Löwdin's method, and our own script averages over energy, so counts and shares are approximate.", "A shell's centre is the mean energy of the middle 80% of its filled states, over all its element's atoms, and its marks are the means around their 10% and 90% points. Its count includes its share of the bonds, so a formally empty shell has one too.", "Energies are from the Fermi level, and states are counted down to −12 eV, or −17 for Nb 4d and B 2p. A shell may have gaps between its marks, so its centre is a mean and needn't be a level. Weight in a distant band can pull a mark far out, and the centre too.", "Densities of states are of both spins, and are converged to about 5%, except beside narrow peaks and in dips. Those at the Fermi level are averaged over about 0.1 eV, so beside a steep edge they take in its tail.", "The rest of the states lies in shells that aren't named, such as most elements' outer s, or in no orbital, as between the atoms. Most metals' empty p shells aren't projected on, so their neighbours' counts and shares take in part of that weight.", "The remaining notes are on the crystal's structure and ground state.", "r²SCAN puts the magnetic metals Cr, Fe and Co too low in energy beside many of their compounds, so one that has been made can seem unstable, most of all where that element is among its competing phases.", "r²SCAN can give a metal moments that are too large, or that the real one lacks, and can choose the wrong order."], "caution": "The crystal's structure or ground state is in some doubt; see the notes after the results.", "values": {"filled_shells": {"Nb 4d": {"electrons_per_atom": 4.3, "centre_eV": -2.75, "lower_mark_eV": -5.3, "upper_mark_eV": -0.6}, "Co 3d": {"electrons_per_atom": 7.7, "centre_eV": -2.54, "lower_mark_eV": -4.6, "upper_mark_eV": -1.0}, "B 2p": {"electrons_per_atom": 2.8, "centre_eV": -4.33, "lower_mark_eV": -6.6, "upper_mark_eV": -1.3}}, "states_at_the_fermi_level_per_eV_per_atom": 0.57, "mean_states_per_eV_per_atom_in_ranges_from_the_fermi_level": {"−1.5 to 0 eV": 0.89, "−0.3 to 0 eV": 0.56, "0 to 0.3 eV": 0.48, "0 to 1.5 eV": 0.67}, "shares_at_the_fermi_level_percent": {"Nb 4d": 47, "Co 3d": 34, "B 2p": 8, "the rest": 10}, "states_at_the_fermi_level_per_eV_per_atom_of_its_element": {"Nb 4d": 0.9, "Co 3d": 0.38, "B 2p": 0.24}}, "structure": {"cell": {"a": 8.859, "c": 2.95}, "sites": [["Nb", "2a", 0, 0, 0], ["Nb", "4g", 0.1767, 0.6767, 0], ["Co", "2c", 0, 0.5, 0.5], ["Co", "8j", 0.0673, 0.2244, 0.5], ["B", "4g", 0.3815, 0.8815, 0]], "relaxed_in": "r²SCAN", "starting_structure": "a calculated one from the Materials Cloud three-dimensional crystals database, as copied in the data set Massive Atomic Diversity"}, "ground_state": {"method": "r²SCAN", "program": "our DFT code", "energy_above_hull_meV_per_atom": 56, "magnetic_order": "ferromagnetic", "kind_of_order_is_decided_in_this_method": false}, "notes_on_the_results": {"notes": ["Within 1.5 eV of the Fermi level the density of states, per eV and atom and averaged over about 0.1 eV, is highest (1.38) at the lower end of that range. Within 1.5 eV of the Fermi level it is lowest (0.24) at +0.35 eV.", "The remaining notes are on the crystal's structure and ground state.", "The magnetic order is undecided, since the lowest states are too close to rank with confidence."]}, "run_times": {"this_property": ["Our DFT code, r²SCAN single point with density of states (20 atoms, 192 k-points, 1,408-point k-mesh for the density of states, spin-polarised): 67 s on 16 vCPUs (AMD EPYC)."]}}